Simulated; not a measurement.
{"formula": "Ag6Au2Al", "space_group": "C2/m", "property": "Mössbauer parameters", "of": {"nucleus": "197Au"}, "method": {"name": "r²SCAN", "program": "dft", "known_error": "Those of linear gold(I) were 11 to 38% too small, and those of square-planar gold(III) up to 1.9 mm/s off, most of all where the measured one is near zero."}, "notes": ["Spin–orbit coupling is left out, which can move the gradients at and beside Au. In our tests it moved some heavy elements' by next to nothing, and Bi's in Bi₂Se₃ by over half."], "structure": {"cell": {"a": 7.448, "b": 14.285, "c": 2.952, "beta": 99.51}, "sites": [["Ag", "4i", 0.3294, 0, 0.1724], ["Ag", "8j", 0.1611, 0.3295, 0.3151], ["Au", "4g", 0, 0.1497, 0], ["Al", "2c", 0, 0, 0.5]], "relaxed_in": "r²SCAN", "starting_structure": "a calculated one from the Alexandria database"}, "values": {"sites": {"Au": {"isomer_shift_mm_per_s": null, "quadrupole_splitting_mm_per_s": -0.36, "Vzz_1e21_V_per_m2": -3.42, "asymmetry": 0.13, "Vzz_axis": "along c"}}}, "ground_state": {"method": "r²SCAN", "program": "dft", "energy_above_hull_meV_per_atom": 55, "magnetic_order": "none"}, "notes_on_the_results": {"notes": ["The parameters are for atoms at rest. Velocities are for the γ ray of 77.3 keV. The splitting has the sign of eQVzz, for the ground level's tabulated quadrupole moment Q of +547 mb (Stone, IAEA, INDC(NDS)-0833, 2021).", "At Au the isomer shift comes out as +1.99 mm/s.", "At Au, a coarser mesh of k-points changes the quadrupole splitting by 0.04 mm/s.", "By Löwdin's projections in the DFT code, Au's d orbitals hold 9.72 electrons, and dxy + dx²−y² − (dxz + dyz)/2 − dz² is +0.01, with z along the axis of Vzz. These counts move charge from anions to cations, so they compare only between sites with like neighbours, and to about 0.03 electron. A positive imbalance makes Vzz more positive, but uneven p orbitals, which aren't counted, often outweigh it.", "The isomer shift is against a source in Pt, from the density at the nucleus by a straight line that is fitted to the measured shifts of 12 sites. It misses those by nearly a fifth of their range, so the shift isn't given as a value."]}, "run_times": {"this_property": ["r²SCAN single point with electric field gradients (9 atoms, 2,816 k-points): 81 s on 16 vCPUs (Intel Xeon).", "r²SCAN single point with electric field gradients on a coarser k-mesh as a check (9 atoms, 1,320 k-points): 3.5 min on 4 vCPUs (Intel Xeon).", "r²SCAN single point (9 atoms, 648 k-points): 15 s on 16 vCPUs (AMD EPYC).", "Together these used 40 vCPU-minutes."]}}